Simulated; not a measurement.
{"formula": "VCrP2", "space_group": "P-3m1", "property": "magnetic moments under pressure", "method": {"name": "r²SCAN, from cells of slightly less and more volume with the shape and atoms relaxed, at 0 K", "program": "dft", "known_error": "In our tests of r²SCAN on three strongly magnetic metals, the net moment's fall with pressure was within 12% of the measured one in two of them, but three times too small in YFe₂, and in 29 crystals whose d ln m/d ln V was 1 or more, another meta-GGA found no magnetic order in half, and typically differed by a factor of two in the rest."}, "notes": ["r²SCAN can give V, Cr or Mn moments that are too large, or that the real metal lacks, and may then make it far too soft. In one test, on ten metals in which a third or more of the atoms were of those elements and had at least 1 μB, three bulk moduli were 24 to 43% below the measured ones, and the rest within 18%.", "The remaining notes are on the crystal's structure and ground state.", "r²SCAN can give a metal moments that are too large, or that the real one lacks, and can choose the wrong order."], "caution": "The crystal's structure or ground state is in some doubt; see the notes after the results.", "values": {"log_moment_slope_with_log_volume": 1.55, "hydrostatic_bulk_modulus_GPa": 113}, "structure": {"cell": {"a": 3.342, "c": 5.853}, "sites": [["V", "1a", 0, 0, 0], ["Cr", "1b", 0, 0, 0.5], ["P", "2d", "1/3", "2/3", 0.2542]], "relaxed_in": "r²SCAN", "starting_structure": "a calculated one from the Alexandria database"}, "ground_state": {"method": "r²SCAN", "program": "dft", "energy_above_hull_meV_per_atom": 0, "magnetic_order": "antiferromagnetic"}, "notes_on_the_results": {"notes": ["With 2% less and more volume (steps of 0.02 in ln V), and the shape and atoms relaxed, in the same magnetic order, the pressure changes by +2.34 and −2.17 GPa, which is a bulk modulus of 113 GPa. Each 1% of volume changes a by 0.43% and c by 0.14%.", "The integral of the spin density's size, which is 1.08 μB per atom, changes by −3.15% when squeezed and by +3.03% when stretched, so d ln m/d ln V is 1.55.", "The remaining notes are on the crystal's structure and ground state.", "In its magnetic order, a distortion strains the crystal by up to 1.3% and shifts atoms by up to 0.02 Å, which is averaged out in the structure that is given."]}, "run_times": {"this_property": ["r²SCAN relaxation in a fixed cell, 7 runs (8 atoms, 720 k-points, spin-polarised): from 11 s (1 step) to 1.8 min (3 steps) on 16 vCPUs, summing to 4.0 min."]}}